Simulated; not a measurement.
{"formula": "Ti2NiIr2CuGa2", "space_group": "P-4m2", "property": "Mössbauer parameters", "of": {"nucleus": "193Ir"}, "method": {"name": "r²SCAN", "program": "dft", "known_error": "These runs use the DFT code's usual PAW data, as the ground state did."}, "notes": ["The hyperfine field rests on the calculated magnetic order, leaves out its orbital and dipolar parts, which can be as large, and isn't given as a value. It has hardly been tested at this nucleus, and may be several times off.", "Spin–orbit coupling is left out, which can move the gradients at and beside Ir. In our tests it moved some heavy elements' by next to nothing, and Bi's in Bi₂Se₃ by over half.", "The gradients are those of the magnetic state, whose order, uneven filling of the orbitals or slight distortion can give a site a gradient or an asymmetry that the structure's symmetry forbids."], "caution": "The crystal's structure or ground state is in some doubt; see the notes after the results.", "values": {"sites": {"Ir1": {"isomer_shift_mm_per_s": 1.01, "quadrupole_splitting_mm_per_s": -0.39, "Vzz_1e21_V_per_m2": -2.48, "asymmetry": 0.35, "Vzz_axis": "along c", "contact_hyperfine_field_T": null}, "Ir2": {"isomer_shift_mm_per_s": 0.99, "quadrupole_splitting_mm_per_s": 0.3, "Vzz_1e21_V_per_m2": 1.92, "asymmetry": 0.02, "Vzz_axis": "along c", "contact_hyperfine_field_T": null}}, "mean_isomer_shift_mm_per_s": 1.0}, "structure": {"cell": {"a": 4.261, "c": 6.07}, "sites": [["Ti", "2g", 0, 0.5, 0.2475], ["Ni", "1a", 0, 0, 0], ["Ir", "1b", 0.5, 0.5, 0], ["Ir", "1d", 0, 0, 0.5], ["Cu", "1c", 0.5, 0.5, 0.5], ["Ga", "2g", 0, 0.5, 0.7504]], "relaxed_in": "r²SCAN", "starting_structure": "a calculated one from the Open Quantum Materials Database"}, "ground_state": {"method": "r²SCAN", "program": "dft", "energy_above_hull_meV_per_atom": 58, "magnetic_order": "antiferromagnetic"}, "notes_on_the_results": {"notes": ["The parameters are for atoms at rest. Velocities are for the γ ray of 73 keV. The splitting has the sign of eQVzz, for the ground level's tabulated quadrupole moment Q of +751 mb (Stone, IAEA, INDC(NDS)-0833, 2021). A site's number counts its element's sites in the structure's order.", "At Ir1 the calculation gives a contact hyperfine field of zero.", "At Ir2 the calculation gives a contact hyperfine field of size 2.6 T.", "By Löwdin's projections in the DFT code, Ir1's d orbitals hold 8.07 electrons, and dxy + dx²−y² − (dxz + dyz)/2 − dz² is −0.03, with z along the axis of Vzz; Ir2's d orbitals hold 8.09 electrons, and dxy + dx²−y² − (dxz + dyz)/2 − dz² is +0.04, with z along the axis of Vzz. These counts move charge from anions to cations, so they compare only between sites with like neighbours, and to about 0.03 electron. A positive imbalance makes Vzz more positive, but uneven p orbitals, which aren't counted, often outweigh it.", "The isomer shift is against Ir metal, from the density at the nucleus by a straight line that is fitted to the measured shifts of 7 sites. So few sites make the known error itself unsure, and five of them are complex ions, which we calculated in salts of our own choice.", "The remaining notes are on the crystal's structure and ground state.", "Only some starts reach its moments, and DFT often gives such a metal moments that the real one lacks, so this one's may not be real."]}, "run_times": {"this_property": ["r²SCAN single point with electric field gradients (16 atoms, 864 k-points, spin-polarised): 3.5 min on 16 vCPUs (Intel Xeon).", "r²SCAN single point with electric field gradients on a coarser k-mesh as a check (16 atoms, 384 k-points, spin-polarised): 98 s on 16 vCPUs (Intel Xeon).", "r²SCAN single point (16 atoms, 384 k-points, spin-polarised): 69 s on 16 vCPUs (AMD EPYC).", "Together these used 1.7 vCPU-hours."]}}